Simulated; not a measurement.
{"series": "Al(CH3CH(CH3)O)(N(CH3)2)*, on the clean faces of conductors", "what_changes": "the face", "about": "These values are gathered from the members' own records, and the series may have further members that aren't given here. A pair of members is compared in the methods that have both. The methods disagree on it if two put it in opposite orders, each by more than any stated margin, and it's otherwise too close to tell if one is within that margin. Signs are counted likewise. A percentage is null where the mean size is within the margin. Agreement between methods doesn't show that they're right.", "quantities": [{"quantity": "the energy of Al(solid) + 5 CH4(g) + H2O(g) + NH3(g) → Al(CH3CH(CH3)O)(N(CH3)2)* + 6 H2(g), in eV", "methods_and_checks": ["Plane-wave PAW DFT. rev-vdW-DF2 made the structures and vibrations, from starts that learned potentials proposed, and r²SCAN+rVV10, optB88-vdW and RPBE are single points on those structures. optB88-vdW is close kin to rev-vdW-DF2, so their agreement shows little, and RPBE has no dispersion, so it binds large fragments too weakly. A star marks what is adsorbed. Each fragment is alone in its cell on a clean face, where a film that grows is crowded and rough. Energies are electronic, with no zero-point energy unless they say so. Against 9 binding energies of H, O and small molecules on Ru, Rh and Ir, derived from measurements, the mean absolute error was 0.33 eV (29% of the mean size) in rev-vdW-DF2, 0.49 (43%) in r²SCAN+rVV10, 0.33 (29%) in optB88-vdW and 0.29 (25%) in RPBE. In rev-vdW-DF2, all of them were too strong. RPBE's error is mostly that of NH₃ and two alkanes, which it binds too weakly or not at all. In rev-vdW-DF2, 7 differences between them of over 0.2 eV (0.61 on average) were 25% off, and 100% had the right sign. So rev-vdW-DF2 missed our pass mark (0.2 eV and 25%, with differences under 50% off and 85% right in sign). Trends between faces are barely tested. No measured case had a halogen, a precursor or a large ligand, or was on Mo or a compound. In all 26 whole reactions that were checked against tabulated enthalpies (of metal halides, carbonyls and RuO₄), all four methods put the way from the gaseous precursor to the film too far uphill, by a mean 1.6 to 1.9 eV a molecule (47% to 57% of the mean size). Their spread doesn't show this error, and how it's shared among the steps is unknown."], "members": [{"member": "Al₃Ti(110)", "rev-vdW-DF2": 0.87, "r²SCAN+rVV10": 1.24, "optB88-vdW": 0.59, "RPBE": 3.09}, {"member": "γ-TiAl(110)", "rev-vdW-DF2": 0.8, "r²SCAN+rVV10": 1.13, "optB88-vdW": 0.51, "RPBE": 2.98}], "agreement": {"margin": 0.05, "all methods but RPBE": {"on_each_member's_sign": {"agree": 2, "disagree": 0}, "on_each_pair's_order": {"agree": 1, "disagree": 0}}, "all methods": {"on_each_member's_sign": {"agree": 2, "disagree": 0}, "on_each_pair's_order": {"agree": 1, "disagree": 0}}, "r²SCAN+rVV10 against rev-vdW-DF2": {"on_each_member's_sign": {"agree": 2, "disagree": 0}, "on_each_pair's_order": {"agree": 1, "disagree": 0}, "mean_difference": 0.35, "mean_absolute_difference_as_percent_of_the_mean_size": 41.9, "mean_absolute_difference_in_changes_between_members_as_percent_of_their_mean_size": 57.1}, "optB88-vdW against rev-vdW-DF2": {"on_each_member's_sign": {"agree": 2, "disagree": 0}, "on_each_pair's_order": {"agree": 1, "disagree": 0}, "mean_difference": -0.285, "mean_absolute_difference_as_percent_of_the_mean_size": 34.1, "mean_absolute_difference_in_changes_between_members_as_percent_of_their_mean_size": 14.3}, "RPBE against rev-vdW-DF2": {"on_each_member's_sign": {"agree": 2, "disagree": 0}, "on_each_pair's_order": {"agree": 1, "disagree": 0}, "mean_difference": 2.2, "mean_absolute_difference_as_percent_of_the_mean_size": 263.5, "mean_absolute_difference_in_changes_between_members_as_percent_of_their_mean_size": 57.1}}}]}